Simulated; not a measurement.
{"material": "amorphous Zn₇₃Mg₂₀In₇ oxide", "family": "amorphous oxide semiconductors", "design": {"base": "Zn", "second": "In", "second_percent": 7, "third": "Mg", "third_percent": 20, "fourth": null, "fourth_percent": 0}, "nominal_atomic_percent": {"In": 3.44, "Mg": 9.83, "O": 50.86, "Zn": 35.87}, "method": "One cell of this glass, which learned potentials quenched from the melt and DFT then relaxed. One cell's values scatter about the glass's. Springs kept the hot anions from pairing. So fast a quench leaves more disorder than a real glass has, and the composition may really crystallise or unmix. VASP then calculated the cells in r²SCAN+rVV10 at one k-point, without spin. A cell counts as relaxed if no force is over 0.15 eV/Å. A learned potential proposes how the ions follow a strain or a field, and directions in which it slides are pinned. That can leave one cell's modulus a fifth too high. The moduli are Voigt's averages, an upper bound. Neighbours are counted within 1.32 times the cation's usual distance to its three nearest anions, and their means are over the cations. The mean bond length averages each kind of bond's median. The formation energy is from the elements' crystals and molecules, whose runs had their own cutoff and k-meshes, with no correction. The electrons' responses are plain r²SCAN's. ε∞ is from our DFT code, by perturbation theory on a 3×3×3 mesh, with the cells as VASP had relaxed them. The ions' part of κ is VASP's, with Born charges from a finite field at one k-point. The spectrum is VASP's, of independent electrons on a 3×3×3 mesh, with the empty bands raised by HSE06's shift. Tauc's line is fitted where α is 30,000 to 200,000 per cm, and no gap is given where it ends well below the cells' lowest transitions. The index is at 633 nm, from our DFT code's ε∞, with that spectrum's dispersion.", "check_against_measurements": {"summary": "Against measurements on dense films and bulk glasses of oxides and oxynitrides, this method's mean error, and its root-mean-square error in a change, were: density 1% low and 5% (45 cases); Young's modulus 18% low and 21% (29 cases); index 1% high and 3% (34 cases); dielectric constant κ 3% low and 37% (76 cases); Tauc gap 13% low and 23% (31 cases, and 1 with no value). Over amorphous materials of all sorts, they were 1% high and 2% for 50 bond lengths, and 1% high and 13% for 53 coordination numbers. No formation energy or thermal conductivity was compared. Those cases had ε∞ from VASP's finite field at one k-point, so the index and κ with our DFT code's ε∞ haven't been compared with measurements.", "properties": {"density": {"bar": "met", "least_change_taken_as_resolved": "12%"}, "Young's modulus": {"bar": "missed, with an error in a change of 21% (23% among films), against a bar of 11% and 64% for predicting no change", "least_change_taken_as_resolved": "26%"}, "refractive index": {"bar": "missed, with an error in a change of 4.1% among films, against a bar of 3.5% and 19% for predicting no change", "least_change_taken_as_resolved": "7%"}, "dielectric constant κ": {"bar": "missed, with an error in a change of 37% (45% among films), against a bar of 15% and 90% for predicting no change", "least_change_taken_as_resolved": "57%"}, "mean bond length": {"bar": "missed, with an error in a change of 2.7% among films, against a bar of 2% and 22% for predicting no change", "least_change_taken_as_resolved": "4%"}, "mean coordination number": {"bar": "missed, with an error in a change of 13% (15% among films), against a bar of 10% and 69% for predicting no change", "least_change_taken_as_resolved": "17%"}}}, "atoms_in_the_cell": {"In": 4, "Mg": 10, "O": 52, "Zn": 36}, "density_g_per_cm3": 5.158, "youngs_modulus_gpa": 91.218, "mean_coordination": 4.3, "mean_bond_length_angstrom": 2.003, "formation_energy_ev_per_atom": -1.792, "static_dielectric_constant": 12.94, "refractive_index": 2.057, "bulk_modulus_gpa": 94.151, "shear_modulus_gpa": 34.074, "electronic_dielectric_constant": 3.998, "hse06_gap_between_levels_at_gamma_ev": 2.641, "failures": [], "structure_from_the_learned_potential": {"cubic_cell_side_angstrom": 10.813, "positions_angstrom": {"In": [[8.662, 10.75, 2.514], [7.441, 3.987, 1.967], [6.919, 10.488, 10.023], [7.6, 7.778, 8.094]], "Mg": [[10.325, 2.774, 2.964], [4.999, 7.628, 10.535], [3.244, 7.55, 7.762], [1.606, 0.942, 7.782], [10.741, 3.655, 5.645], [10.217, 6.633, 6.345], [9.37, 1.773, 10.793], [4.926, 4.709, 4.125], [5.592, 7.519, 5.794], [7.861, 2.198, 4.476]], "O": [[4.391, 9.614, 3.755], [1.2, 7.642, 7.378], [4.593, 5.731, 10.461], [1.418, 6.714, 10.518], [9.417, 6.71, 8.15], [5.782, 6.943, 7.627], [1.066, 2.542, 4.401], [0.335, 9.413, 9.779], [0.938, 5.313, 5.755], [2.461, 10.052, 1.003], [6.645, 3.831, 3.949], [5.648, 0.085, 8.416], [7.308, 5.016, 9.607], [6.839, 8.199, 10.097], [1.975, 7.21, 3.513], [5.442, 6.582, 4.103], [9.477, 1.066, 4.02], [7.065, 1.789, 6.305], [10.368, 8.289, 5.221], [9.582, 7.171, 0.06], [3.622, 8.513, 9.43], [2.746, 10.369, 7.005], [4.015, 3.507, 5.444], [6.775, 9.16, 5.785], [0.394, 4.507, 2.039], [7.639, 8.924, 3.136], [3.462, 4.509, 2.821], [6.821, 0.883, 3.336], [10.73, 1.328, 9.309], [7.575, 5.989, 1.853], [3.569, 1.566, 2.353], [2.739, 3.659, 10.61], [5.162, 3.328, 8.405], [3.613, 7.87, 5.837], [8.782, 2.531, 1.68], [7.819, 1.835, 9.496], [5.354, 0.153, 0.639], [3.286, 5.577, 7.939], [8.661, 10.63, 0.413], [8.224, 6.612, 5.688], [4.825, 7.906, 1.642], [0.535, 1.528, 1.296], [8.22, 9.813, 8.208], [9.641, 3.606, 7.369], [10.39, 4.11, 10.19], [2.816, 0.934, 9.506], [0.036, 0.228, 6.809], [9.254, 3.727, 4.408], [1.874, 2.882, 7.621], [5.776, 3.177, 0.936], [10.527, 9.601, 2.2], [1.555, 10.243, 4.253]], "Zn": [[5.319, 5.353, 8.621], [6.504, 7.389, 2.587], [5.382, 2.735, 6.558], [1.085, 3.272, 0.648], [0.295, 3.185, 8.665], [7.735, 6.569, 0.022], [2.871, 2.723, 3.742], [8.451, 8.347, 4.816], [4.309, 9.767, 1.795], [8.276, 2.323, 7.718], [5.541, 1.556, 2.11], [7.975, 5.089, 4.708], [9.064, 4.901, 8.845], [0.787, 9.299, 6.523], [3.241, 9.849, 5.256], [1.388, 0.123, 2.438], [9.936, 10.529, 8.5], [6.5, 3.184, 9.902], [10.671, 5.731, 0.624], [0.137, 7.468, 9.12], [3.904, 10.255, 8.586], [2.716, 5.52, 9.797], [4.211, 4.393, 1.016], [1.093, 0.325, 10.557], [6.218, 10.03, 4.099], [3.896, 7.624, 3.414], [3.391, 2.797, 8.964], [9.834, 9.001, 0.49], [1.759, 5.419, 2.924], [0.292, 0.772, 4.955], [2.616, 4.373, 6.583], [2.108, 8.53, 10.664], [2.009, 6.873, 5.522], [6.856, 10.686, 6.958], [0.549, 8.586, 3.579], [3.545, 1.079, 0.472]]}}, "structure_relaxed_by_dft": {"cubic_cell_side_angstrom": 10.777, "positions_angstrom": {"In": [[8.636, 10.738, 2.483], [7.44, 3.974, 1.976], [6.896, 10.462, 9.972], [7.566, 7.752, 8.033]], "Mg": [[10.291, 2.744, 2.943], [4.985, 7.606, 10.491], [3.232, 7.487, 7.737], [1.575, 0.949, 7.778], [10.691, 3.646, 5.598], [10.207, 6.614, 6.337], [9.349, 1.782, 10.747], [4.898, 4.688, 4.116], [5.551, 7.506, 5.77], [7.834, 2.188, 4.464]], "O": [[4.39, 9.583, 3.738], [1.195, 7.579, 7.358], [4.583, 5.714, 10.428], [1.41, 6.674, 10.521], [9.383, 6.693, 8.124], [5.743, 6.915, 7.592], [1.047, 2.53, 4.379], [0.349, 9.377, 9.736], [0.944, 5.29, 5.678], [2.47, 10.025, 0.994], [6.608, 3.805, 3.938], [5.609, 0.083, 8.373], [7.266, 4.997, 9.566], [6.811, 8.18, 10.043], [1.964, 7.206, 3.478], [5.427, 6.554, 4.09], [9.44, 1.056, 4.018], [7.048, 1.773, 6.277], [10.367, 8.263, 5.215], [9.544, 7.145, 0.058], [3.598, 8.461, 9.395], [2.701, 10.337, 6.978], [3.996, 3.465, 5.415], [6.761, 9.106, 5.774], [0.371, 4.476, 2.047], [7.644, 8.896, 3.125], [3.434, 4.502, 2.825], [6.801, 0.88, 3.336], [10.707, 1.33, 9.288], [7.578, 5.969, 1.846], [3.544, 1.549, 2.346], [2.749, 3.626, 10.581], [5.163, 3.3, 8.367], [3.591, 7.852, 5.823], [8.737, 2.478, 1.683], [7.799, 1.825, 9.462], [5.351, 0.19, 0.622], [3.266, 5.524, 7.918], [8.638, 10.597, 0.386], [8.218, 6.59, 5.696], [4.828, 7.887, 1.629], [0.525, 1.534, 1.313], [8.182, 9.781, 8.176], [9.618, 3.605, 7.326], [10.333, 4.083, 10.171], [2.803, 0.938, 9.461], [0.013, 0.226, 6.805], [9.209, 3.719, 4.362], [1.857, 2.876, 7.581], [5.761, 3.178, 0.955], [10.501, 9.603, 2.178], [1.566, 10.229, 4.234]], "Zn": [[5.31, 5.317, 8.586], [6.503, 7.366, 2.587], [5.359, 2.692, 6.528], [1.094, 3.264, 0.653], [0.302, 3.194, 8.644], [7.696, 6.553, 0.01], [2.854, 2.708, 3.74], [8.455, 8.318, 4.803], [4.319, 9.756, 1.778], [8.259, 2.314, 7.687], [5.527, 1.568, 2.123], [7.924, 5.074, 4.713], [9.018, 4.886, 8.801], [0.814, 9.274, 6.547], [3.239, 9.831, 5.234], [1.445, 0.168, 2.439], [9.886, 10.498, 8.495], [6.47, 3.159, 9.885], [10.61, 5.704, 0.649], [0.13, 7.43, 9.11], [3.866, 10.207, 8.564], [2.703, 5.494, 9.779], [4.198, 4.4, 1.031], [1.093, 0.316, 10.542], [6.217, 9.989, 4.09], [3.881, 7.598, 3.379], [3.381, 2.802, 8.905], [9.805, 8.969, 0.489], [1.718, 5.397, 2.958], [0.282, 0.753, 4.956], [2.594, 4.36, 6.531], [2.101, 8.487, 10.66], [1.983, 6.883, 5.482], [6.828, 10.651, 6.92], [0.544, 8.586, 3.552], [3.549, 1.118, 0.447]]}}, "run_times": ["r²SCAN response to a field in our DFT code, 4 runs (98 to 102 atoms): 27 to 33 s each on one H100."]}